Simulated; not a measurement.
{"formula": "NiPd4Al", "space_group": "Cmmm", "property": "plasma frequency and Fermi velocity", "method": {"name": "r²SCAN", "program": "The DFT code and BoltzTraP2 26.3.1", "known_error": "In our tests on 28 metals, its plasma frequencies missed the measured ones by 13% in the median and were mostly too high, most of all in the magnets Fe and FeSn, at 1.7 and 2.6 times the measured."}, "notes": ["BoltzTraP2 interpolated the bands from 10368 irreducible k-points. The sums over the Fermi surface are at 300 K, without spin–orbit coupling. The plasma frequency is Drude's, unscreened. All electrons are taken to have one mean free path λ, which isn't calculated. Correlations that make electrons heavier are left out.", "These are the figures of the magnetic order that is given, and can change much with that order.", "The remaining notes are on the crystal's structure and ground state.", "r²SCAN can give a metal moments that are too large, or that the real one lacks, and can choose the wrong order."], "values": {"plasma_frequency_eV": 3.42, "rms_fermi_velocity_1e5_m_per_s": 3.52, "resistivity_times_mean_free_path_1e-16_ohm_m2": 18.7, "lowest_plasma_frequency_eV": 2.89, "highest_plasma_frequency_eV": 3.83, "resistivity_times_mean_free_path_along_best_axis_1e-16_ohm_m2": 14.4, "resistivity_times_mean_free_path_along_worst_axis_1e-16_ohm_m2": 25.7}, "structure": {"cell": {"a": 3.989, "b": 10.472, "c": 3.994}, "sites": [["Ni", "2a", 0, 0, 0], ["Pd", "4i", 0, 0.3456, 0], ["Pd", "4j", 0, 0.1541, 0.5], ["Al", "2c", 0.5, 0, 0.5]], "relaxed_in": "r²SCAN", "starting_structure": "a calculated one from the Alexandria database"}, "ground_state": {"method": "r²SCAN", "program": "dft", "energy_above_hull_meV_per_atom": 6, "magnetic_order": "antiferromagnetic"}, "notes_on_the_results": {"notes": ["The plasma frequency is 3.83 eV along a, 3.47 along c and 2.89 along b, with a root mean square of 3.42. On their own k-mesh, these sums have 0.50 states per eV and atom at the Fermi level.", "The resistivity times λ is 14.4 × 10⁻¹⁶ Ω m² along a, 19.2 along c and 25.7 along b, with a harmonic mean of 18.7."]}, "run_times": {"this_property": ["r²SCAN single point with band energies, 50 runs (12 atoms, 560 k-points, spin-polarised): from 27 s (bands at 98 k-points) to 49 s (bands at 384 k-points) on 16 vCPUs (AMD EPYC), summing to 32 min.", "BoltzTraP2, band interpolation and Boltzmann transport, 4 runs (12 atoms, 22 bands): from 10 s (98 irreducible k-points) to 23 s (1,440 irreducible k-points) on 4 vCPUs (Intel Xeon), summing to 63 s.", "BoltzTraP2, band interpolation and Boltzmann transport, 2 runs (12 atoms, 22 bands): 87 s (3,757 irreducible k-points) and 6.6 min (10,368 irreducible k-points) on 32 vCPUs.", "Together these used 13 vCPU-hours."]}}